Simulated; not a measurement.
{"material": "amorphous SiO₂/largely crystalline HfO₂ with an oxide layer of 75% B and 25% In", "family": "dipole layers between amorphous silica and largely crystalline hafnia", "design": {"dopant": "B", "codopant": "In", "share": 25}, "added_cations_1e14_per_cm2": {"B": 5.44, "In": 1.81}, "method": "Learned potentials made this structure. NEP89 quenched the two films, and PET-MAD relaxed them, and then, with every mass set to 25 u, melted the middle of the stack at 5000 K, held it at 3200 K for 4.5 ps, cooled it to 1400 K in 9 ps and then to 100 K, and relaxed it. r²SCAN at 500 eV (PAW, Γ point, dipole correction) then relaxed it for up to 12 steps, towards 0.12 eV/Å. Atoms tagged 0 stayed where the potentials put them, and those tagged 2 moved as one body. The undoped stacks' and crystalline oxides' values were calculated beforehand in the DFT code, with the same PAW files. A threshold shift is the vacuum step of a blank, which is the same stack with a layer of HfO₂, less this stack's.", "check_against_measurements": "This method missed its check: for six elements, differences between mean shifts were 0.32 V off, where 0.25 was allowed and predicting no change gives 0.44. That supports a large change's direction, and not its size. The other quantities are unchecked. No measured shift was compared for B. No measured shift was compared for In.", "limits": "There is no silicon channel, gate metal or fixed charge, and the layer was put at the interface by hand. The potentials have no explicit long-range electrostatics. PET-MAD's energies favour large dipoles more than r²SCAN's do, so it probably exaggerates differences between layers. The slab's free faces can set its gap. The melt's height is fixed by an assumed volume for each oxide, which the added thickness mostly repeats.", "note": "This is one small glass. Its step scatters from glass to glass by 0.6 to 1.2 V, depending on the layer, so only the mean of many is a prediction. A state's shares are as the DFT code divides it among the atoms, and another division would give other shares.", "zero_of_the_shifts": "The blank only adds HfO₂ to HfO₂, which should shift nothing, yet its vacuum step lies 0.26 ± 0.05 V from that of the stack with no layer, for an unknown cause. So the zero of these shifts is unsure by about that much, and those from the blank were mostly more negative than the measured ones. This layer's mean shift is negative from the blank and positive from the stack with no layer, so the calculation doesn't show which way it moves a threshold.", "threshold_shift_of_all_cells_V": {"mean": -0.153, "standard_error": 0.076, "cells": 126, "mean_from_the_stack_with_no_layer": 0.111}, "r2SCAN": {"vacuum_step_hafnia_less_silica_eV": -1.462, "slab_gap_eV": 3.909, "highest_filled_state_shares": {"O": 0.94, "Si": 0.01, "Hf": 0.01, "B": 0.03, "In": 0.01}, "lowest_empty_state_shares": {"O": 0.39, "Si": 0.0, "Hf": 0.6, "B": 0.0, "In": 0.0}, "threshold_shift_V": -0.098, "largest_force_left_eV_per_angstrom": 0.075, "dopants": {"B": {"effective_coordination_number": 3.03, "oxygen_bond_angstrom": 1.381, "share_of_its_oxygens_on_Si": 0.28, "share_of_its_oxygens_on_Hf": 0.72}, "In": {"effective_coordination_number": 4.76, "oxygen_bond_angstrom": 2.119, "share_of_its_oxygens_on_Si": 0.36, "share_of_its_oxygens_on_Hf": 0.55}}, "Si_O_Si_bridges": 42, "oxygens_on_one_Si": 12, "O_O_bonds": 0}, "structure_from_the_learned_potentials": {"cell_angstrom": [10.5, 10.5, 29.0], "elements": "O O Si O O O O Si Si O O Si O O O Si O O Si Si Si O O Si O O O Si O O Si Si O O O O O Si Si O O O Si Si O O Si O O Si O O O O O O O O O Si O Si Si O O O O Si Si O O Si O Hf O Hf O Hf Hf O O Hf Hf O O O O Hf O O O O O O O Hf O Hf O Hf O Hf O O Hf O O Hf O O O Hf O Hf O O O O O Hf O O O Hf O O O O Hf Hf O Hf Hf Hf O O O Hf O O O O O Hf O O B B O O B O In B O O O O In O O O B B", "tags": "01110100010100111001001000001100110001001010111011101010000110101111011111221112112122221122211211111212211122222222111112111212122112122221122211111111111111111111", "positions_angstrom": [[2.293, 9.936, 7.341], [6.877, 9.256, 10.707], [4.289, 6.78, 11.138], [2.91, 6.085, 10.529], [10.026, 10.475, 7.546], [9.82, 5.778, 12.24], [7.614, 9.796, 6.237], [3.198, 8.731, 6.746], [0.568, 2.601, 8.814], [3.103, 1.457, 12.184], [9.346, 1.275, 5.449], [3.448, 10.405, 11.892], [1.461, 1.271, 8.822], [9.196, 4.045, 5.581], [5.555, 2.516, 11.536], [6.801, 5.689, 9.851], [9.854, 8.399, 11.517], [6.15, 9.936, 8.393], [1.002, 10.329, 8.24], [6.605, 2.598, 10.32], [3.392, 6.002, 7.623], [3.493, 7.612, 7.899], [4.664, 8.05, 10.199], [0.441, 7.893, 5.946], [5.853, 1.203, 6.431], [0.282, 7.858, 7.588], [1.754, 5.787, 7.689], [6.083, 5.442, 6.888], [8.12, 6.567, 10.317], [4.362, 10.45, 10.509], [0.398, 6.431, 8.398], [9.341, 2.633, 6.37], [7.173, 4.094, 9.96], [3.378, 3.617, 10.939], [2.081, 8.043, 5.674], [0.166, 2.857, 7.272], [4.703, 9.292, 6.265], [2.81, 4.586, 9.855], [6.062, 10.117, 6.776], [10.09, 9.16, 5.365], [4.059, 3.552, 13.457], [6.029, 2.026, 8.892], [3.05, 4.211, 14.531], [9.2, 10.286, 6.141], [0.772, 9.421, 9.557], [1.402, 3.89, 9.403], [0.497, 9.593, 11.114], [9.614, 5.577, 7.802], [9.971, 0.378, 11.464], [4.053, 2.745, 12.068], [9.8, 2.436, 9.746], [6.267, 6.156, 8.331], [3.471, 5.73, 14.712], [4.55, 5.86, 6.421], [1.933, 9.673, 11.827], [10.116, 6.56, 5.434], [7.469, 5.895, 6.115], [5.995, 3.833, 6.892], [8.076, 2.392, 7.349], [5.519, 9.434, 9.901], [4.263, 9.841, 13.132], [9.087, 5.544, 6.226], [9.386, 1.959, 11.212], [3.85, 4.76, 8.592], [10.441, 8.38, 15.15], [1.498, 4.109, 14.166], [5.599, 5.826, 10.929], [9.11, 7.464, 15.113], [6.465, 2.39, 7.374], [7.797, 1.657, 10.981], [0.272, 6.589, 9.958], [9.573, 6.756, 11.044], [7.322, 8.886, 18.224], [8.239, 0.036, 19.288], [4.674, 0.416, 21.626], [8.166, 1.678, 23.204], [9.823, 6.824, 19.175], [1.049, 5.934, 19.492], [10.104, 4.408, 13.734], [6.412, 2.829, 23.633], [6.385, 4.517, 19.976], [4.783, 0.468, 19.332], [9.912, 4.263, 22.102], [9.901, 9.676, 20.056], [4.674, 5.666, 21.62], [9.919, 0.387, 23.579], [1.163, 0.421, 21.621], [4.668, 6.925, 23.202], [1.116, 4.647, 17.882], [8.024, 8.266, 14.13], [9.922, 8.078, 23.631], [8.17, 8.394, 21.818], [4.671, 8.392, 21.813], [6.286, 9.535, 20.013], [4.455, 1.398, 15.116], [4.667, 1.678, 23.204], [5.772, 2.915, 16.406], [4.653, 6.126, 19.509], [4.378, 2.385, 18.877], [4.426, 9.884, 15.127], [4.969, 7.968, 18.632], [1.164, 1.678, 23.203], [7.379, 0.013, 13.786], [1.163, 3.145, 21.812], [1.166, 6.929, 23.198], [10.337, 0.86, 14.623], [8.425, 7.573, 16.609], [10.134, 3.16, 18.154], [6.423, 0.388, 23.576], [4.666, 3.14, 21.81], [2.916, 5.636, 23.564], [9.919, 9.515, 22.105], [8.162, 5.671, 21.621], [2.915, 4.259, 22.099], [8.164, 3.144, 21.814], [1.158, 5.669, 21.618], [8.224, 4.09, 18.095], [2.947, 10.087, 19.91], [4.473, 10.31, 17.544], [0.504, 10.044, 16.019], [6.713, 7.021, 19.638], [2.916, 8.076, 23.63], [1.593, 2.252, 18.797], [6.253, 3.296, 18.271], [9.99, 4.375, 19.986], [6.417, 5.636, 23.578], [6.754, 1.439, 18.98], [6.416, 8.078, 23.635], [0.998, 0.431, 19.515], [6.422, 9.511, 22.107], [8.174, 0.42, 21.623], [2.958, 3.638, 18.159], [8.272, 5.643, 19.527], [6.415, 4.263, 22.104], [6.357, 9.36, 15.559], [9.914, 2.83, 23.631], [2.916, 0.386, 23.572], [8.168, 6.926, 23.206], [2.915, 2.827, 23.63], [4.152, 7.888, 14.95], [9.622, 1.553, 19.228], [1.169, 8.395, 21.808], [9.913, 5.637, 23.574], [2.92, 9.511, 22.105], [2.908, 4.659, 19.943], [9.055, 9.881, 17.243], [10.07, 1.94, 15.403], [7.229, 9.402, 14.551], [4.707, 4.852, 18.016], [3.426, 3.391, 15.979], [8.279, 8.748, 17.243], [9.745, 2.95, 12.367], [3.038, 8.799, 17.839], [6.296, 8.28, 19.073], [9.365, 5.925, 14.831], [2.466, 9.721, 15.843], [1.129, 9.712, 17.994], [2.668, 7.024, 18.949], [8.12, 9.779, 12.113], [4.058, 6.979, 12.719], [9.467, 3.122, 15.158], [0.036, 1.75, 16.721], [4.647, 2.5, 15.788], [3.907, 6.896, 14.113]]}, "structure_after_r2SCAN": {"cell_angstrom": [10.5, 10.5, 29.0], "elements": "O O Si O O O O Si Si O O Si O O O Si O O Si Si Si O O Si O O O Si O O Si Si O O O O O Si Si O O O Si Si O O Si O O Si O O O O O O O O O Si O Si Si O O O O Si Si O O Si O Hf O Hf O Hf Hf O O Hf Hf O O O O Hf O O O O O O O Hf O Hf O Hf O Hf O O Hf O O Hf O O O Hf O Hf O O O O O Hf O O O Hf O O O O Hf Hf O Hf Hf Hf O O O Hf O O O O O Hf O O B B O O B O In B O O O O In O O O B B", "tags": "01110100010100111001001000001100110001001010111011101010000110101111011111221112112122221122211211111212211122222222111112111212122112122221122211111111111111111111", "positions_angstrom": [[2.293, 9.936, 7.341], [6.871, 9.089, 10.649], [4.334, 6.723, 11.163], [2.969, 5.927, 10.653], [10.026, 10.475, 7.546], [9.91, 5.704, 12.198], [7.614, 9.796, 6.237], [3.198, 8.731, 6.746], [0.568, 2.601, 8.814], [3.201, 1.406, 12.254], [9.346, 1.275, 5.449], [3.492, 10.362, 11.892], [1.461, 1.271, 8.822], [9.196, 4.045, 5.581], [5.633, 2.55, 11.581], [6.848, 5.668, 9.835], [9.905, 8.351, 11.516], [6.15, 9.936, 8.393], [1.002, 10.329, 8.24], [6.62, 2.584, 10.306], [3.392, 6.002, 7.623], [3.493, 7.612, 7.899], [4.602, 8.007, 10.199], [0.441, 7.893, 5.946], [5.853, 1.203, 6.431], [0.282, 7.858, 7.588], [1.754, 5.787, 7.689], [6.083, 5.442, 6.888], [8.186, 6.521, 10.306], [4.404, 10.427, 10.508], [0.398, 6.431, 8.398], [9.341, 2.633, 6.37], [7.212, 4.072, 9.938], [3.429, 3.346, 10.709], [2.081, 8.043, 5.674], [0.166, 2.857, 7.272], [4.703, 9.292, 6.265], [2.832, 4.506, 9.846], [6.062, 10.117, 6.776], [10.09, 9.16, 5.365], [3.965, 3.696, 13.282], [6.029, 2.026, 8.892], [2.933, 4.271, 14.386], [9.2, 10.286, 6.141], [0.781, 9.411, 9.549], [1.39, 3.904, 9.382], [0.524, 9.576, 11.106], [9.614, 5.577, 7.802], [9.98, 0.341, 11.45], [4.086, 2.719, 12.007], [9.85, 2.46, 9.82], [6.267, 6.156, 8.331], [3.301, 5.79, 14.679], [4.55, 5.86, 6.421], [1.961, 9.67, 11.805], [10.116, 6.56, 5.434], [7.469, 5.895, 6.115], [5.995, 3.833, 6.892], [8.076, 2.392, 7.349], [5.508, 9.37, 9.88], [4.284, 9.707, 13.097], [9.087, 5.544, 6.226], [9.337, 1.89, 11.218], [3.85, 4.76, 8.592], [10.257, 8.197, 14.967], [1.389, 4.159, 13.984], [5.668, 5.818, 10.926], [8.863, 7.379, 14.925], [6.465, 2.39, 7.374], [7.786, 1.564, 10.87], [0.34, 6.582, 9.957], [9.636, 6.712, 11.029], [7.151, 8.873, 17.999], [8.081, 0.014, 19.049], [4.512, 0.367, 21.374], [8.004, 1.628, 22.952], [9.671, 6.766, 18.937], [0.877, 5.848, 19.245], [9.972, 4.351, 13.697], [6.25, 2.78, 23.381], [6.226, 4.458, 19.725], [4.628, 0.425, 19.118], [9.75, 4.214, 21.85], [9.738, 9.657, 19.809], [4.511, 5.616, 21.368], [9.756, 0.338, 23.327], [1.0, 0.372, 21.369], [4.506, 6.876, 22.95], [0.971, 4.594, 17.608], [7.86, 8.307, 13.947], [9.759, 8.029, 23.38], [8.007, 8.344, 21.566], [4.508, 8.343, 21.561], [6.107, 9.47, 19.782], [4.217, 1.321, 14.936], [4.504, 1.628, 22.953], [5.605, 2.842, 16.153], [4.522, 6.048, 19.271], [4.22, 2.317, 18.625], [4.384, 9.798, 15.1], [4.82, 7.895, 18.396], [1.001, 1.629, 22.951], [7.483, 0.12, 13.624], [1.0, 3.096, 21.56], [1.003, 6.879, 22.946], [10.387, 0.821, 14.484], [8.171, 7.5, 16.404], [9.996, 3.101, 17.773], [6.26, 0.338, 23.324], [4.503, 3.09, 21.558], [2.753, 5.587, 23.312], [9.756, 9.466, 21.853], [7.999, 5.622, 21.369], [2.752, 4.209, 21.847], [8.001, 3.095, 21.562], [0.995, 5.62, 21.366], [8.055, 4.036, 17.825], [2.785, 10.04, 19.676], [4.32, 10.247, 17.33], [0.414, 9.852, 15.838], [6.577, 6.965, 19.385], [2.754, 8.026, 23.378], [1.434, 2.26, 18.679], [6.102, 3.239, 18.014], [9.831, 4.312, 19.708], [6.254, 5.587, 23.326], [6.574, 1.39, 18.757], [6.254, 8.028, 23.383], [0.822, 0.401, 19.248], [6.259, 9.462, 21.855], [8.012, 0.371, 21.371], [2.8, 3.574, 17.954], [8.126, 5.574, 19.26], [6.252, 4.213, 21.852], [6.39, 9.591, 15.455], [9.751, 2.78, 23.38], [2.754, 0.337, 23.32], [8.005, 6.876, 22.954], [2.752, 2.778, 23.378], [4.431, 7.773, 14.977], [9.429, 1.515, 18.895], [1.006, 8.346, 21.556], [9.75, 5.588, 23.322], [2.757, 9.462, 21.853], [2.762, 4.591, 19.713], [8.932, 9.78, 16.986], [10.244, 1.802, 15.395], [7.209, 9.558, 14.41], [4.56, 4.783, 17.779], [3.263, 3.354, 15.77], [8.091, 8.7, 17.014], [9.524, 2.856, 12.453], [2.908, 8.683, 17.672], [6.143, 8.234, 18.841], [8.983, 5.816, 14.64], [2.368, 9.427, 15.641], [1.005, 9.583, 17.801], [2.529, 6.926, 18.768], [8.126, 9.64, 12.027], [4.159, 6.933, 12.741], [9.702, 3.08, 15.425], [0.215, 1.453, 16.658], [4.455, 2.435, 15.576], [3.988, 6.86, 14.123]]}, "run_times": ["melt and quench of 2 cells with the learned potential PET-MAD, 64 runs (164 atoms): 2,029 to 5,369 s each on 4 vCPUs (AMD EPYC, Intel Xeon).", "r²SCAN relaxation, 127 runs (164 atoms): 110 to 740 s each on 16 vCPUs (AMD EPYC, Intel Xeon).", "HSE06 single point, 4 runs (164 atoms): 589 to 679 s each on 16 vCPUs (AMD EPYC)."]}